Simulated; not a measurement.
{"film": "CoSi2", "face": "CoSi₂(110)", "precursor": "Co(Me-amd)2", "co_reactants": ["SiH2I2"], "abbreviations": {"HMe-amd": "N,N'-dimethylacetamidine, C4H10N2", "Me-amd": "N,N'-dimethylacetamidinate, C4H9N2"}, "about": "A calculated cycle of thermal atomic layer deposition (ALD), in growth on one face of the film itself, so it says nothing of nucleation on another material. Its values are calculated, and use a measurement only where they say so. The precursor and the process may never have been tried, and volatility wasn't calculated. * marks an adsorbed species, (g) a gas and (s) a solid. Formulas show which atoms are joined, and no multiple bonds.", "caveat": "In rev-vdW-DF2's tests of this slab with Cl, CO and an adatom, a finer k-mesh than the energies' moved an energy of adsorption by up to 0.03 eV (1.8%), a wider cell (where the site was the same) by 0.02 eV (1.3%), and more held layers by 0.03 eV (1.8%), where the percentages are of those energies' mean size.", "series": ["Thermal ALD on CoSi₂(110) with SiH2I2, in which the metal's precursor changes", "Thermal ALD on CoSi₂(110) from Co(Me-amd)2, in which the co-reactant changes", "Thermal ALD from Co(Me-amd)2 and SiH2I2, in which the film or its face changes"], "conditions": "Co(Me-amd)2 at 10 Pa for 2 s, then SiH2I2 at 100 Pa for 10 s, each followed by 5 s in vacuum.", "method": {"slab": "The slab was cut from the crystal at rev-vdW-DF2's lattice (a = 5.349 Å), and is 7.6 Å thick, with its lowest 60% of atoms held and Co and Si outermost. In rev-vdW-DF2 its surface energy is 16% above that of the lowest face that was tried, (111), at chemical potentials midway between those of the film's equilibria with its two neighbouring solids.", "dft": "Plane-wave PAW DFT in our DFT code. Each adsorbed fragment and each step was calculated alone on a slab about 11 to 14 Å wide. Learned potentials proposed poses and paths, and rev-vdW-DF2 gave the structures and the adsorbates' harmonic vibrations. r²SCAN+rVV10, optB88-vdW and RPBE are single points on those. optB88-vdW is close kin to rev-vdW-DF2, so their agreement shows little. RPBE has no dispersion, and can leave a molecule unbound on those structures, which acts as a false barrier to its landing, so its kinetics means little for bulky precursors.", "network": "The steps were listed by rule: the loss of each ligand, the scissions of small fragments, chosen transfers of H and of ligands, and the ways to volatile products. A step outside that list may be faster. A metal complex or silane that any of our cycles doses is taken only in the pose in which it lands, even where a step makes it on the face. Some have a form that is lower by 0.2 to about 2 eV, so such a step can be far too slow. A larger ligand breaks down only by the one or two routes that a rough search with the learned potential PET-MAD found easiest, and takes H in one order. That choice matters: for one Ru precursor, adding other cycles' carbon fragments cut the growth 7 to 600 times, and the precursor's own deposition thousands of times.", "rates": "Harmonic transition-state theory, on the adsorbates' own modes less a saddle's lowest, with those under 50 cm⁻¹ raised to that, and ideal gases with their full entropy. There's no tunnelling, and equivalent paths count once. Diffusion and a molecule's landing in its adsorbed state are assumed to have no barrier. An atom joins or leaves a solid, with no barrier, as a bare adatom. On a flat face a lone one usually lies well above the solid, so the last ligand may leave more easily at a real step or island. A metal atom can also do so with one of the face's O, as at a kink, and in a further run with one halogen. Either can give etching, which may or may not be real. Where DFT's layers of a compound film's own elements, or of Al or Zn, gather into islands, atoms also pass straight between those and the solids, which can speed etching as well as growth, though a step's values are a lone adatom's. Other atoms first have to leave theirs.", "simulation": "Our own mean-field rate equations, with 15 sites a nm² and nothing fitted to measurements, ran from the clean face for up to 100 cycles. Residues can go on building up for thousands, so even a growth that isn't marked as still changing may later fall, or stop. By-products never return, one with a metal, Si or B but no C or H leaves no faster than its vapour pressure in that functional allows (where it isn't also a reactant, and the calculated solids and 100 Pa of O2 can make it up; RPBE's is often many powers of ten above the others', and can give false etching), and the face keeps its structure. In a cycle, residues stay on top and block the face, and a solid that their chemical potentials favour is only noted. The precursor was also run by itself, on the steps that all its cycles on this face share, and once more with its metal's carbides, nitrides, oxides and phosphides free to grow and one atomic layer of the film within reach. Any carbon of its own can also become graphite, with no barrier, in a third such run, and in no other. In those three its own O, and its N except on a nitride, are crowded as its other fragments are. No other solid has a surface of its own, so the model can miss the growth of an oxide that ends a real window. The cycles ended sooner only where they repeated exactly, or were very slow to integrate. Any others are marked as still changing if their deposit varied by over 5% plus 0.005 atoms a nm² in the last 30, unless they swing. A swing's mean can depend on the time steps. The metal and each calculated compound of the film's two elements can grow, with no barrier to nucleation or to mixing, though a bare metal atom reaches a compound only through its pure solid, and one atomic layer of the earlier film can react in each cycle, or in the whole of a reactant's run by itself. Many windows rest on that depth. Si or B that nothing takes up stays adsorbed, so its dose limits itself by assumption. Bare foreign adatoms that are under 1e-20 a site name no solid, unless the face also holds islands of them, or bare carbon chains.", "crowding": "A fragment's binding weakens as in DFT's layers of it, or of one with the same two or more atoms other than H, and steeply beyond the densest, which a small cell can make too sharp for a large ligand. Any other, and NH3, is raised by the layer's spreading pressure times its van der Waals footprint, and if it's volatile by at most its binding. Any attraction in DFT's layers is left out, unless single atoms gather into islands. A gas with a calculated vapour pressure counts as volatile above 1e-4 Pa, a sharp switch that can itself start or stop the growth. Only this cycle's own layers lend their curves, so another cycle on this face may crowd the same fragment differently. A molecule that may lie on top of the layer takes almost no room, so one that evaporates slowly can pile up past a layer. A metal complex's saddle is raised as its reactants are, and any other by the mean of its two sides. There are no hydrogen bonds between unlike species, so NH3 and H2O are hindered too much. In 5678 of our rev-vdW-DF2 calculations of a fragment or a saddle in a layer of another, made after this rule was chosen, the mean rise was 0.52 eV, and 0.80 eV by this rule, whose mean error was 0.50 eV (77% of the rises' mean size). 40% of those layers were of O, CO, Cl or F, and 75% on pure metals. A full layer can jam, since a step's products need their whole size in it, which can give a false lack of growth. Growth can be very sensitive to those sizes: making one residue 7% smaller cut one cycle's a hundredfold, and giving fragments that differ only in H their own sizes, in place of one, moved some onsets by over 200 K, in several functionals alike. The model also assumes that H crowds only H, that bare metal atoms crowd only each other, that a co-reactant's own O, N, halogen, Si, B, Al or Zn species crowd only each other (but for O beside a halide or oxide precursor), and that all the rest crowd each other. In DFT's layers those groups do crowd each other. The assumption stands in for a real layer's defects and for reactions on top of it, so the groups' amounts can add up to more than a real face holds. One further run has a single group. Where a layer was calculated in two cells, and its lone fragment binds more strongly in the wider one than in the narrower, that gain is left out, as is any smaller repulsion."}, "checks_against_measurements": ["This model missed our pass mark against published processes (70% of each outcome right, and temperatures within 50 K, better than guessing their median and 75% in order). So did an earlier version, whose cases guided its changes. It ran at its own doses, on flat faces, and is fitted to no case, but wasn't built blind to any. Growth counted, self-limited or not, at any temperature that the paper tried, unless one foreign solid stayed favoured. The figures are rev-vdW-DF2's. Its new cases are too few for a pass. Of 6 processes that grew the metal, it grew it in 3, but all of those are just old cases with one more dose. In 6 that grew an oxide or a nitride, it grew no metal, but nothing else either. For 7 precursors, its temperatures of decomposition were a mean 219 K from the published ones (42% of the absolute temperature; +162 K with its sign), or 120 K (23%; +40 K) if their carbon can become graphite, against 85 K for guessing their median. Many of the published ones are only upper bounds, and one is disputed. On the old cases, which are no test of the changes, it grew the metal in 19 of the 24 that did (RPBE in 4, and rev-vdW-DF2 in 2 if every adsorbate crowds every other), and wrongly in 3 of the 11 that didn't. It was off by 78 K (16%; +58 K) in 18 lowest reported temperatures of growth, against 47 K for guessing, and by 267 K (50%; +255 K) in 8 of decomposition, or 126 K (24%; +37 K) with graphite, against 86 K. Temperatures outside 50 to 650 °C count as those ends, and without graphite 9 of the 15 precursors didn't decompose below 650 °C. Most of the processes that grew the metal burn the ligands of Ru, Rh or Ir, and none confirms the model's growth from a chloride, or of a silicide or an aluminide.", "The model also missed our pass mark on published processes for Co, Cu, Ni, Pt, W and four nitrides, with no silicide or aluminide among them. They were listed beforehand, but the model was then changed after runs on closely related cycles, and a few weren't calculated. In rev-vdW-DF2 it grew the metal in 13 of 15 that did (7 if every adsorbate crowds every other, and 4 in RPBE), though two of those were only a Cu precursor's own decomposition. The count stayed at 13 until more of nitrogen's steps were added, which made it 14, but that came after these results had been seen, so the gain is no test. It grew the metal in just 2 of 12 more that had been set aside as poorer tests. It grew a conducting nitride in 2 of 10 that did, and only from 450 °C. Of 28 that gave an oxide, another nitride or nothing, it wrongly grew the conductor in 11 (4 with that crowding), and nothing in 14. With O₂ or O₃ as the only co-reactant, all 12 processes of Co, Cu, Ni and W really gave oxides, but it gave the metal in 7. It was off by a mean 122 K (23% of the absolute temperature; +89 K with its sign) in 11 lowest reported temperatures of growth, most of all on the nitrides, against 79 K for guessing their median. In 11 temperatures of decomposition, many only bounds and none on Cu or Ni, it was off by 264 K (51%; +264 K), or 135 K (26%; +84 K) with graphite, against 66 K. Those figures count as 650 °C the 2 that didn't grow below that, and the 7 that didn't decompose (1 with graphite).", "Against the tabulated enthalpies of 26 whole reactions of 12 precursors (halides, carbonyls and RuO₄), for each molecule of precursor, the mean absolute error was 1.57 eV (47% of the mean size) in rev-vdW-DF2, 1.59 (47%) in r²SCAN+rVV10, 1.94 (57%) in optB88-vdW and 1.76 (52%) in RPBE. Every one was too far uphill in every method, so the methods' spread doesn't show this error. VASP repeated three of them in all but RPBE, and was a further 0.05 to 0.36 eV uphill (2% to 13% of the error). In rev-vdW-DF2, 93 differences between them of over 0.3 eV (5.1 on average) were 15% off, and 95% had the right sign. So rev-vdW-DF2 missed our pass mark (0.5 eV and 15%). For 3 that burn two precursors' ligands, the mean absolute error was 5.53 eV (8.9% of the mean size) in rev-vdW-DF2, 4.46 (7.1%) in r²SCAN+rVV10, 5.67 (9.1%) in optB88-vdW and 4.88 (7.8%) in RPBE. So rev-vdW-DF2 missed our pass mark (the same).", "Against 15 barriers of small molecules on Ru, Rh, Ir and NiAl, derived from measurements (three are those of functionals that match molecular beams, one of them RPBE), the mean absolute error was 0.41 eV (46% of the mean size) in rev-vdW-DF2, 0.50 (55%) in r²SCAN+rVV10, 0.35 (39%) in optB88-vdW and 0.16 (18%) in RPBE. On average rev-vdW-DF2 put the 7 from the gas 0.56 eV (77%) too low, the 5 splittings on the surface 0.29 eV (31%) too low and the 3 recombinations 0.28 eV (22%) too high. In rev-vdW-DF2, 29 differences between them of over 0.2 eV (0.87 on average) were 58% off, and 86% had the right sign. So rev-vdW-DF2 missed our pass mark (0.2 eV and 25%, with differences under 50% off and 85% right in sign). RPBE met it. Trends between faces are barely tested. No measured case had a halogen, a precursor or a large ligand, or was on Mo or a silicide.", "Against 9 binding energies of H, O and small molecules on Ru, Rh and Ir, derived from measurements, the mean absolute error was 0.33 eV (29% of the mean size) in rev-vdW-DF2, 0.49 (43%) in r²SCAN+rVV10, 0.33 (29%) in optB88-vdW and 0.29 (25%) in RPBE. In rev-vdW-DF2, all of them were too strong. RPBE's error is mostly that of NH₃ and two alkanes, which it binds too weakly or not at all. In rev-vdW-DF2, 7 differences between them of over 0.2 eV (0.61 on average) were 25% off, and 100% had the right sign. So rev-vdW-DF2 missed our pass mark (0.2 eV and 25%, with differences under 50% off and 85% right in sign). Trends between faces are barely tested. No measured case had a halogen, a precursor or a large ligand, or was on Mo or a compound."], "this_network": {"fragments": 84, "steps": {"with a saddle": 120, "with no saddle on their lowest proposed path": 3, "with an estimated top": 1, "dropped, since a fragment of theirs falls apart by itself": 2}, "layers": 17}, "how_steps_are_given": "Each functional's list is the reaction energy and the barrier (electronic, in eV), and log10 of the rate constant per second at 200, 300 and 400 °C. All are for the bare face, and count from reactants that lie apart, so crowding changes them. A rate is the constant times each reactant's coverage, and a landing's is for one site at its dose's pressure. The bonds and the prefactor are rev-vdW-DF2's, and the prefactor goes with the electronic barrier at 300 °C. The lists of fastest steps rank only scissions, chosen transfers and desorption, and not additions or most other reverse steps, which may be faster.", "cycle": {"simulation": "rev-vdW-DF2's at 325 °C", "outcome": "self-limited growth, with solid C favoured", "its last cycle's balance for each Co atom, to two figures, without traces but with side reactions, which an endless supply of gas can make huge": "Co(Me-amd)2(g) + 220 SiH2I2(g) → CoSi2(s) + 0.2 CH3CHNCH3(g) + 220 SiI2(g) + 1.8 C2H2(g) + 3.8 HCN(g) + 230 H2(g) + 2 I2(g)", "doubt": "For its gases to leave at 325 °C, the model's crowding has to weaken their binding: I2's by at least 1.0 eV. On a real face they may stay, or react in another way.", "route": "One closed route along that cycle's net flows, for one unit of CoSi2. Others run beside it, so its net reaction needn't be the balance.", "net": {"reaction": "Co(Me-amd)2(g) + 2 SiH2I2(g) → CoSi2(s) + 2 C2H2(g) + 4 HCN(g) + 7 H2(g) + 2 I2(g)", "electronic energy, and free energy at 200, 300 and 400 °C with each gas at 1 bar, in eV": {"rev-vdW-DF2": [12.12, 3.01, 1.45, -0.12], "r²SCAN+rVV10": [13.7, 4.59, 3.03, 1.46], "optB88-vdW": [12.06, 2.94, 1.39, -0.19], "RPBE": [10.97, 1.86, 0.3, -1.27]}, "agreement": "The functionals agree on the sign at 300 °C, where they differ by up to 2.73 eV, or 177% of its mean size.", "by_other_methods": {"about": "Enthalpy at 298 K, partly from measurement. The gases and the solid's free atoms are in each method, in Gaussians, with rev-vdW-DF2's vibrations. The atoms condense by their elements' measured enthalpies of sublimation (CRC Handbook, 2000), and a compound forms from its elements in rev-vdW-DF2. It has no spin–orbit coupling, whose lowering of a heavy atom would put deposition further downhill. No rate or simulation uses it. Against the tabulated enthalpies of 12 reductions of gaseous halides and oxides by H₂, the mean absolute error was 0.46 eV (20% of the mean size) in ωB97M-V, 0.55 (23%) in ωB97M(2) and 0.35 (15%) in CCSD(T). So ωB97M-V missed our pass mark (0.5 eV and 15%). On the 26 reactions by which the slabs' methods were checked, the mean absolute error was 0.72 eV (21% of the mean size) in ωB97M-V, 0.85 (25%) in ωB97M(2) and 0.32 (9.4%) in CCSD(T). On the 3 that burn ligands, the mean absolute error was 1.68 eV (2.7% of the mean size) in ωB97M-V, 1.68 (2.7%) in ωB97M(2) and 0.32 (2.1%) in CCSD(T) (on the 1 that gave a value). No scored case had Rh or Ir. The double hybrid ωB97M(2) can break down on Ni and Co complexes: it gives 4.0 eV for Ni(CO)4 → Ni + 4 CO, over twice CCSD(T)'s 1.9. No scored case had Co.", "enthalpy_at_25_°C_eV": {"ωB97M-V": 10.53, "ωB97M(2)": 10.33}}}, "doses": [{"dose": "Co(Me-amd)2", "sum": "Co(Me-amd)2(g) → Co* + C2H2(g) + 2 CHCN* + 2 HCN(g) + 6 H2(g)", "steps": [{"step": "Co(Me-amd)2(g) → Co(Me-amd)2*", "rev-vdW-DF2": [-3.51, 0.0, 3.7, 3.7, 3.7], "r²SCAN+rVV10": [-3.77, 0.0, 3.7, 3.7, 3.7], "optB88-vdW": [-3.5, 0.0, 3.7, 3.7, 3.7], "RPBE": [-0.51, 0.0, -3.4, -4.2, -4.7]}, {"step": "Co(Me-amd)2* → Co(Me-amd)* + Me-amd*", "note": "Its top is the highest of several saddles.", "rev-vdW-DF2": [-2.48, 0.5, 7.1, 8.0, 8.7], "r²SCAN+rVV10": [-2.49, 0.63, 5.7, 6.9, 7.7], "optB88-vdW": [-2.38, 0.57, 6.4, 7.4, 8.2], "RPBE": [-3.14, 0.63, 5.7, 6.8, 7.7], "bonds_at_the_saddle": "Co–N 1.96 Å", "log10_prefactor": 12.4}, {"step": "Co(Me-amd)* → Co* + Me-amd*", "rev-vdW-DF2": [-0.48, 0.48, 7.7, 8.6, 9.2], "r²SCAN+rVV10": [-0.48, 0.48, 7.8, 8.6, 9.2], "optB88-vdW": [-0.5, 0.49, 7.7, 8.6, 9.2], "RPBE": [-0.55, 0.59, 6.6, 7.7, 8.4], "bonds_at_the_saddle": "Co–N 2.36 Å", "log10_prefactor": 12.8}, {"step": "Me-amd* → CH3CNCH3* + CH3N*", "times": "2", "rev-vdW-DF2": [-0.64, 0.71, 5.5, 6.7, 7.5], "r²SCAN+rVV10": [-0.71, 0.72, 5.4, 6.6, 7.4], "optB88-vdW": [-0.73, 0.75, 5.1, 6.4, 7.3], "RPBE": [-0.65, 1.02, 2.2, 4.0, 5.2], "bonds_at_the_saddle": "C–N 1.80 Å", "log10_prefactor": 12.9}, {"step": "CH3CNCH3* → CH3CNCH2* + H*", "times": "2", "rev-vdW-DF2": [0.4, 1.13, 1.8, 3.7, 5.0], "r²SCAN+rVV10": [0.26, 1.1, 2.1, 3.9, 5.2], "optB88-vdW": [0.48, 1.23, 0.7, 2.8, 4.2], "RPBE": [0.57, 1.31, -0.2, 2.0, 3.6], "bonds_at_the_saddle": "C–H 1.58 Å", "log10_prefactor": 13.6}, {"step": "CH3CNCH2* → CH3CNCH* + H*", "times": "2", "rev-vdW-DF2": [0.36, 0.89, 5.0, 6.4, 7.5], "r²SCAN+rVV10": [0.16, 0.89, 5.0, 6.5, 7.5], "optB88-vdW": [0.43, 1.0, 3.9, 5.5, 6.6], "RPBE": [0.4, 1.08, 3.0, 4.8, 6.1], "bonds_at_the_saddle": "C–H 1.71 Å", "log10_prefactor": 14.3}, {"step": "CH3CNCH* → CH2CNCH* + H*", "times": "2", "rev-vdW-DF2": [0.28, 0.63, 7.3, 8.2, 8.9], "r²SCAN+rVV10": [0.24, 0.66, 7.0, 8.0, 8.7], "optB88-vdW": [0.33, 0.74, 6.1, 7.3, 8.1], "RPBE": [0.56, 0.92, 4.2, 5.7, 6.7], "bonds_at_the_saddle": "C–H 1.58 Å", "log10_prefactor": 13.8}, {"step": "CH2CNCH* → CH2CN* + CH*", "times": "2", "rev-vdW-DF2": [-0.04, 1.17, 1.3, 3.4, 4.9], "r²SCAN+rVV10": [-0.05, 1.26, 0.4, 2.6, 4.2], "optB88-vdW": [-0.16, 1.05, 2.5, 4.4, 5.8], "RPBE": [-0.16, 1.05, 2.5, 4.4, 5.8], "bonds_at_the_saddle": "C–N 2.25 Å", "log10_prefactor": 13.7}, {"step": "CH2CN* → CHCN* + H*", "times": "2", "rev-vdW-DF2": [0.22, 0.67, 7.5, 8.5, 9.2], "r²SCAN+rVV10": [-0.17, 0.48, 9.5, 10.2, 10.7], "optB88-vdW": [0.36, 0.86, 5.5, 6.8, 7.8], "RPBE": [0.29, 0.81, 6.0, 7.3, 8.2], "bonds_at_the_saddle": "C–H 1.75 Å", "log10_prefactor": 14.4}, {"step": "CH3N* → CH2N* + H*", "times": "2", "rev-vdW-DF2": [0.74, 1.23, 0.5, 2.5, 3.9], "r²SCAN+rVV10": [0.7, 1.28, -0.1, 2.0, 3.5], "optB88-vdW": [0.77, 1.26, 0.1, 2.2, 3.6], "RPBE": [0.79, 1.41, -1.4, 0.9, 2.5], "bonds_at_the_saddle": "C–H 1.68 Å", "log10_prefactor": 13.3}, {"step": "CH2N* → HCN* + H*", "times": "2", "rev-vdW-DF2": [0.41, 1.13, 2.2, 4.1, 5.4], "r²SCAN+rVV10": [0.16, 1.13, 2.2, 4.1, 5.4], "optB88-vdW": [0.5, 1.18, 1.7, 3.6, 5.0], "RPBE": [0.56, 1.18, 1.7, 3.7, 5.0], "bonds_at_the_saddle": "C–H 1.62 Å", "log10_prefactor": 14.1}, {"step": "HCN* → HCN(g)", "times": "2", "rev-vdW-DF2": [1.46, 1.46, 2.2, 4.8, 6.6], "r²SCAN+rVV10": [1.75, 1.75, -0.9, 2.2, 4.4], "optB88-vdW": [1.39, 1.39, 3.0, 5.4, 7.1], "RPBE": [0.78, 0.78, 9.4, 10.7, 11.7], "log10_prefactor": 17.6}, {"step": "CH* + H* → CH2*", "rev-vdW-DF2": [-0.41, 0.88, 4.1, 5.7, 6.9], "r²SCAN+rVV10": [-0.22, 1.2, 0.8, 3.0, 4.6], "optB88-vdW": [-0.49, 0.8, 5.0, 6.5, 7.5], "RPBE": [-0.45, 0.85, 4.4, 6.0, 7.1], "bonds_at_the_saddle": "C–H 1.68 Å", "log10_prefactor": 13.5}, {"step": "CH2* + CH* → CH2CH*", "rev-vdW-DF2": [0.04, 1.2, 0.1, 2.3, 3.9], "r²SCAN+rVV10": [0.27, 1.44, -2.5, 0.2, 2.1], "optB88-vdW": [0.04, 1.18, 0.2, 2.5, 4.0], "RPBE": [0.04, 1.23, -0.3, 2.0, 3.6], "bonds_at_the_saddle": "C–C 2.06 Å", "log10_prefactor": 12.9}, {"step": "CH2CH* → C2H2* + H*", "rev-vdW-DF2": [0.11, 0.73, 6.2, 7.4, 8.2], "r²SCAN+rVV10": [-0.11, 0.63, 7.3, 8.2, 8.9], "optB88-vdW": [0.18, 0.81, 5.3, 6.6, 7.5], "RPBE": [0.22, 0.8, 5.4, 6.7, 7.6], "bonds_at_the_saddle": "C–H 1.45 Å", "log10_prefactor": 13.8}, {"step": "C2H2* → C2H2(g)", "rev-vdW-DF2": [2.65, 2.65, -10.1, -5.3, -2.0], "r²SCAN+rVV10": [3.03, 3.03, -14.1, -8.6, -4.8], "optB88-vdW": [2.56, 2.56, -9.1, -4.5, -1.3], "RPBE": [2.01, 2.01, -3.2, 0.3, 2.8], "log10_prefactor": 18.0}, {"step": "2 H* → H2*", "times": "6", "rev-vdW-DF2": [0.13, 0.34, 10.7, 11.4, 11.8], "r²SCAN+rVV10": [0.29, 0.49, 9.2, 10.1, 10.7], "optB88-vdW": [0.09, 0.34, 10.7, 11.4, 11.8], "RPBE": [0.07, 0.31, 11.1, 11.7, 12.1], "bonds_at_the_saddle": "H–H 1.38 Å", "log10_prefactor": 14.4}, {"step": "H2* → H2(g)", "times": "6", "rev-vdW-DF2": [0.39, 0.39, 11.3, 11.8, 12.2], "r²SCAN+rVV10": [0.52, 0.52, 9.9, 10.7, 11.2], "optB88-vdW": [0.36, 0.36, 11.6, 12.1, 12.4], "RPBE": [0.22, 0.22, 13.0, 13.1, 13.1], "log10_prefactor": 15.3}]}, {"dose": "SiH2I2", "sum": "Co* + 2 SiH2I2(g) + 2 CHCN* → CoSi2(s) + C2H2(g) + 2 HCN(g) + H2(g) + 2 I2(g)", "steps": [{"step": "SiH2I2(g) → SiH2I2*", "times": "2", "rev-vdW-DF2": [-0.98, 0.0, 4.7, 4.6, 4.6], "r²SCAN+rVV10": [-1.06, 0.0, 4.7, 4.6, 4.6], "optB88-vdW": [-1.03, 0.0, 4.7, 4.6, 4.6], "RPBE": [0.03, 0.03, -0.3, 0.0, 0.3]}, {"step": "SiH2I2* → SiHI2* + H*, with no saddle by assumption", "times": "2", "note": "Many starts of SiH2I2* fell apart as they relaxed on the learned potential PET-MAD, so the simulation lets it split and rejoin with no saddle, beside any path that has one. DFT didn't test that.", "reaction_energy_eV": {"rev-vdW-DF2": -0.91, "r²SCAN+rVV10": -1.12, "optB88-vdW": -0.78, "RPBE": -0.73}}, {"step": "SiHI2* → SiHI* + I*", "times": "2", "rev-vdW-DF2": [-0.24, 0.05, 11.9, 12.0, 12.1], "r²SCAN+rVV10": [-0.37, 0.03, 12.1, 12.2, 12.2], "optB88-vdW": [-0.16, 0.08, 11.7, 11.8, 11.9], "RPBE": [-0.13, 0.12, 11.2, 11.4, 11.6], "bonds_at_the_saddle": "Si–I 2.75 Å", "log10_prefactor": 12.5}, {"step": "CHCN* → CN* + CH*", "times": "2", "rev-vdW-DF2": [0.31, 1.22, 0.4, 2.6, 4.1], "r²SCAN+rVV10": [0.13, 1.36, -1.1, 1.3, 3.1], "optB88-vdW": [0.3, 1.19, 0.7, 2.8, 4.3], "RPBE": [0.24, 1.2, 0.6, 2.7, 4.3], "bonds_at_the_saddle": "C–C 2.38 Å", "log10_prefactor": 13.3}, {"step": "SiHI* → SiI* + H*", "times": "2", "rev-vdW-DF2": [-0.37, 0.29, 10.0, 10.5, 10.9], "r²SCAN+rVV10": [-0.59, 0.19, 11.2, 11.5, 11.7], "optB88-vdW": [-0.26, 0.3, 9.9, 10.5, 10.8], "RPBE": [-0.64, 0.0, 13.0, 13.1, 13.1], "bonds_at_the_saddle": "Si–H 2.24 Å", "log10_prefactor": 13.1}, {"step": "SiI* → Si* + I*", "times": "2", "rev-vdW-DF2": [0.08, 0.39, 8.5, 9.3, 9.8], "r²SCAN+rVV10": [0.06, 0.54, 7.0, 8.0, 8.7], "optB88-vdW": [0.0, 0.35, 9.0, 9.7, 10.1], "RPBE": [0.31, 0.72, 5.1, 6.4, 7.3], "bonds_at_the_saddle": "Si–I 3.06 Å", "log10_prefactor": 12.7}, {"step": "2 I* → I2(g)", "times": "2", "note": "No minimum was found for I2*, whose pieces stand for it.", "rev-vdW-DF2": [3.03, 3.03, -16.2, -10.7, -6.9], "r²SCAN+rVV10": [3.51, 3.51, -21.3, -14.9, -10.5], "optB88-vdW": [2.97, 2.97, -15.5, -10.2, -6.4], "RPBE": [2.1, 2.1, -6.2, -2.5, 0.1], "log10_prefactor": 15.9}, {"step": "Co* → Co(s)", "reaction_energy_eV": {"rev-vdW-DF2": 1.18, "r²SCAN+rVV10": 1.08, "optB88-vdW": 1.07, "RPBE": 1.26}}, {"step": "1/2 Co(s) + Si* → 1/2 CoSi2(s)", "times": "2", "reaction_energy_eV": {"rev-vdW-DF2": -0.68, "r²SCAN+rVV10": -0.55, "optB88-vdW": -0.61, "RPBE": -0.56}}, {"step": "CN* + H* → HCN*", "times": "2", "rev-vdW-DF2": [-0.37, 0.52, 7.4, 8.3, 9.0], "r²SCAN+rVV10": [-0.22, 0.87, 3.7, 5.3, 6.4], "optB88-vdW": [-0.38, 0.52, 7.4, 8.3, 9.0], "RPBE": [-0.41, 0.55, 7.1, 8.1, 8.8], "bonds_at_the_saddle": "C–H 1.75 Å", "log10_prefactor": 12.9}, {"step": "HCN* → HCN(g)", "times": "2", "values": "as above"}, {"step": "CH* + H* → CH2*", "values": "as above"}, {"step": "CH2* + CH* → CH2CH*", "values": "as above"}, {"step": "CH2CH* → C2H2* + H*", "values": "as above"}, {"step": "C2H2* → C2H2(g)", "values": "as above"}, {"step": "2 H* → H2*", "values": "as above"}, {"step": "H2* → H2(g)", "values": "as above"}]}]}, "competing_reactions": {"fastest_steps_of_each_reactant_and_ligand": {"Co(Me-amd)2*": [{"step": "Co(Me-amd)2* → Co(Me-amd)* + Me-amd*", "values": "as above"}, {"step": "Co(Me-amd)2* → Co(CH3NC(CH3)NCH2)(Me-amd)* + H*", "rev-vdW-DF2": [-0.41, 0.98, 3.7, 5.3, 6.5], "r²SCAN+rVV10": [-0.5, 0.92, 4.4, 5.9, 7.0], "optB88-vdW": [-0.39, 1.15, 1.9, 3.9, 5.3], "RPBE": [-0.8, 1.04, 3.1, 4.8, 6.1], "bonds_at_the_saddle": "C–H 1.47 Å", "log10_prefactor": 14.0}, {"step": "Co(Me-amd)2* + H* → Co(Me-amd)* + HMe-amd*", "note": "Its top is the highest of several saddles.", "rev-vdW-DF2": [-2.24, 1.08, 2.1, 4.1, 5.5], "r²SCAN+rVV10": [-2.14, 1.28, 0.0, 2.3, 4.0], "optB88-vdW": [-2.19, 1.12, 1.7, 3.7, 5.2], "RPBE": [-2.82, 1.01, 2.8, 4.7, 6.0], "bonds_at_the_saddle": "Co–N 1.92 Å, N–H 1.41 Å", "log10_prefactor": 13.6}, {"step": "Co(Me-amd)2* → Co(Me-amd)2(g)", "rev-vdW-DF2": [3.51, 3.51, -11.8, -5.4, -1.0], "r²SCAN+rVV10": [3.77, 3.77, -14.6, -7.7, -2.9], "optB88-vdW": [3.5, 3.5, -11.7, -5.3, -0.9], "RPBE": [0.51, 0.51, 13.0, 13.1, 13.1], "log10_prefactor": 25.5}], "SiH2I2*": [{"step": "SiH2I2* → SiHI2* + H*, with no saddle by assumption", "values": "as above"}, {"step": "SiH2I2* → SiHI2* + H*", "note": "Its lowest proposed path had no saddle. Any further barrier is the height of a pose on that path over the lowest one.", "rev-vdW-DF2": [-0.91, 0.21, 10.8, 11.3, 11.7], "r²SCAN+rVV10": [-1.12, 0.26, 10.3, 10.9, 11.3], "optB88-vdW": [-0.78, 0.17, 11.3, 11.7, 12.0], "RPBE": [-0.73, 0.06, 12.4, 12.6, 12.8], "log10_prefactor": 13.2}, {"step": "SiH2I2* → SiH2I* + I*", "rev-vdW-DF2": [-1.14, 0.26, 10.0, 10.5, 10.8], "r²SCAN+rVV10": [-1.37, 0.33, 9.3, 9.9, 10.3], "optB88-vdW": [-1.03, 0.29, 9.6, 10.2, 10.5], "RPBE": [-0.98, 0.34, 9.1, 9.7, 10.2], "bonds_at_the_saddle": "Si–I 2.64 Å", "log10_prefactor": 12.8}, {"step": "SiH2I2* → SiH2I2(g)", "rev-vdW-DF2": [0.98, 0.98, 7.3, 8.9, 10.0], "r²SCAN+rVV10": [1.06, 1.06, 6.4, 8.2, 9.4], "optB88-vdW": [1.03, 1.03, 6.7, 8.4, 9.6], "RPBE": [-0.03, 0.0, 13.0, 13.1, 13.1], "log10_prefactor": 17.5}], "Me-amd*": [{"step": "Me-amd* → CH3CNCH3* + CH3N*", "values": "as above"}, {"step": "Me-amd* → CH3NC(CH3)NCH2* + H*", "rev-vdW-DF2": [-0.16, 0.96, 3.7, 5.2, 6.3], "r²SCAN+rVV10": [-0.31, 0.91, 4.3, 5.7, 6.7], "optB88-vdW": [-0.14, 1.04, 2.9, 4.6, 5.7], "RPBE": [-0.05, 1.08, 2.5, 4.2, 5.4], "bonds_at_the_saddle": "C–H 1.56 Å", "log10_prefactor": 13.7}]}, "the_precursor_alone": {"about": "One dose and purge of the precursor on the clean face at 400 °C, in rev-vdW-DF2's simulation.", "gases_given_off_less_taken_up_per_nm2": {"H2(g)": 21, "HCN(g)": 10, "C2H2(g)": 4.0, "Co(Me-amd)2(g)": -3.6, "CH3CHNCH3(g)": 0.11}, "left_on_each_nm2": {"Si*": 5.1, "CHCN*": 4.1, "Co*": 4.0, "C2*": 1.1, "N*": 0.065}, "one_of_its_routes": "Co(Me-amd)2(g) → Co* + C2H2(g) + 2 CHCN* + 2 HCN(g) + 6 H2(g)", "steps": [{"step": "Co(Me-amd)2(g) → Co(Me-amd)2*", "values": "as above"}, {"step": "Co(Me-amd)2* → Co(Me-amd)* + Me-amd*", "values": "as above"}, {"step": "Co(Me-amd)* → Co(CH3NC(CH3)NCH2)* + H*", "rev-vdW-DF2": [0.05, 0.8, 5.6, 6.9, 7.8], "r²SCAN+rVV10": [-0.08, 0.77, 6.0, 7.2, 8.0], "optB88-vdW": [0.08, 0.88, 4.8, 6.2, 7.2], "RPBE": [0.21, 0.88, 4.9, 6.3, 7.2], "bonds_at_the_saddle": "C–H 1.61 Å", "log10_prefactor": 14.0}, {"step": "Co(CH3NC(CH3)NCH2)* → Co* + CH3NC(CH3)NCH2*", "rev-vdW-DF2": [-0.69, 0.28, 10.5, 11.0, 11.3], "r²SCAN+rVV10": [-0.72, 0.27, 10.6, 11.0, 11.4], "optB88-vdW": [-0.71, 0.34, 9.9, 10.5, 10.9], "RPBE": [-0.81, 0.23, 11.0, 11.4, 11.7], "bonds_at_the_saddle": "Co–C 2.19 Å", "log10_prefactor": 13.4}, {"step": "CH3NC(CH3)NCH2* → CH3NC(CH3)NCH* + H*", "rev-vdW-DF2": [0.51, 0.9, 5.1, 6.5, 7.5], "r²SCAN+rVV10": [0.47, 0.87, 5.4, 6.8, 7.7], "optB88-vdW": [0.52, 0.99, 4.2, 5.7, 6.9], "RPBE": [0.68, 1.03, 3.7, 5.4, 6.6], "bonds_at_the_saddle": "C–H 1.69 Å", "log10_prefactor": 14.4}, {"step": "Me-amd* → CH3CNCH3* + CH3N*", "values": "as above"}, {"step": "CH3NC(CH3)NCH* → CH3CNCH* + CH3N*", "rev-vdW-DF2": [-0.24, 0.86, 4.4, 5.9, 6.9], "r²SCAN+rVV10": [-0.44, 0.81, 4.9, 6.3, 7.3], "optB88-vdW": [-0.2, 0.95, 3.5, 5.1, 6.3], "RPBE": [-0.31, 1.11, 1.7, 3.7, 5.0], "bonds_at_the_saddle": "C–N 2.01 Å", "log10_prefactor": 13.5}, {"step": "CH3CNCH3* → CH3CNCH2* + H*", "values": "as above"}, {"step": "CH3CNCH2* → CH3CNCH* + H*", "values": "as above"}, {"step": "CH3CNCH* → CH2CNCH* + H*", "times": "2", "values": "as above"}, {"step": "CH2CNCH* → CH2CN* + CH*", "times": "2", "values": "as above"}, {"step": "CH2CN* → CHCN* + H*", "times": "2", "values": "as above"}, {"step": "CH3N* → CH2N* + H*", "times": "2", "values": "as above"}, {"step": "CH2N* → HCN* + H*", "times": "2", "values": "as above"}, {"step": "HCN* → HCN(g)", "times": "2", "values": "as above"}, {"step": "2 CH* → C2H2*", "rev-vdW-DF2": [-0.26, 1.56, -3.1, -0.2, 1.8], "r²SCAN+rVV10": [-0.06, 1.95, -7.2, -3.6, -1.1], "optB88-vdW": [-0.27, 1.45, -2.0, 0.7, 2.6], "RPBE": [-0.19, 1.65, -4.1, -1.0, 1.1], "bonds_at_the_saddle": "C–C 2.54 Å", "log10_prefactor": 13.5}, {"step": "C2H2* → C2H2(g)", "values": "as above"}, {"step": "2 H* → H2*", "times": "6", "values": "as above"}, {"step": "H2* → H2(g)", "times": "6", "values": "as above"}]}, "by_thermodynamics": {"about": "Each reactant's most favourable overall reaction by itself or with the film, whatever its rate, among the calculated solids and this network's gases, by rev-vdW-DF2's free energy at 300 °C.", "Co(Me-amd)2": {"reaction": "12 CoSi2(s) + Co(Me-amd)2(g) → Si3N4(s) + 13 CoSi(s) + 8 SiC(s) + 9 H2(g)", "electronic energy, and free energy at 200, 300 and 400 °C with each gas at 1 bar, in eV": {"rev-vdW-DF2": [-10.96, -15.92, -16.57, -17.21], "r²SCAN+rVV10": [-11.09, -16.06, -16.7, -17.34], "optB88-vdW": [-11.5, -16.46, -17.11, -17.75], "RPBE": [-7.06, -12.03, -12.67, -13.31]}, "agreement": "The functionals agree on the sign at 300 °C, where they differ by up to 4.44 eV, or 28% of its mean size."}, "SiH2I2": {"reaction": "SiH2I2(g) → 1/2 Si(s) + 1/2 SiI4(g) + H2(g)", "electronic energy, and free energy at 200, 300 and 400 °C with each gas at 1 bar, in eV": {"rev-vdW-DF2": [-0.11, -0.29, -0.32, -0.35], "r²SCAN+rVV10": [-0.06, -0.24, -0.27, -0.3], "optB88-vdW": [-0.1, -0.27, -0.3, -0.34], "RPBE": [0.06, -0.11, -0.14, -0.17]}, "agreement": "The functionals agree on the sign at 300 °C, where they differ by up to 0.18 eV, or 70% of its mean size."}}, "decomposition_in_the_gas": {"method": "Single points in Gaussian bases in our DFT code, on PBE0-D3(BJ) structures, for the single steps that a search with the learned potential OrbMol-v2 found likeliest. Saddles have transition-state theory's rates, and bonds that break without one a ceiling, from rejoining at every collision. The rates are for 10 Pa of the vapour in 100 Pa of N2, and are forward ones alone, so less is lost where the products rejoin. Surfaces, chains and routes of several steps aren't counted, and can be far faster. Against 5 measured rates of silanes' and aluminium alkyls' eliminations at high pressure, the rates were off by a mean factor of 18.1 in ωB97M-V, 19.8 in PBE0-D3(BJ) and 86.0 in r²SCAN-D4. As free-energy barriers, in ωB97M-V, 8 differences between them of over 0.2 eV (0.68 on average) were 29% off, and 100% had the right sign. So ωB97M-V missed our pass mark (tenfold, with differences under 50% off and 85% right in sign). No transition metal's rate was checked, nor the slowing at low pressure. These rates aren't in the simulation.", "Co(Me-amd)2": {"fastest_at_400_°C": "Co(Me-amd)2 → CoH(Me-amd) + CH3NC(CH3)NCH2", "log10 of a ceiling on the calculated channels' forward rate per second at 200, 300 and 400 °C": {"ωB97M-V": [-8.4, -3.3, 0.2], "PBE0-D3(BJ)": [-9.8, -4.4, -0.7], "r²SCAN-D4": [-8.3, -3.6, -0.1], "ωB97M(2)": [-9.2, -4.0, -0.3]}}, "SiH2I2": {"fastest_at_400_°C": "SiH2I2 → SiHI + HI", "log10 of the calculated channels' forward rate per second at 200, 300 and 400 °C": {"ωB97M-V": [-13.2, -8.7, -5.7], "PBE0-D3(BJ)": [-14.2, -9.5, -6.2], "r²SCAN-D4": [-14.1, -9.3, -6.1], "ωB97M(2)": [-13.8, -9.3, -6.1], "CCSD(T)": [-13.5, -9.0, -5.8]}}}}, "simulated_growth": {"about": "Simulated every 25 °C. Growth is the metal's atoms a nm² in the last cycle, and counts from 0.15. It's unlimited, as in chemical vapour deposition, if it's over 30 or if a dose of the precursor by itself still deposits over a quarter as much after 200 to 1,900 s of it, on the shared steps, which lack any traps or routes that this cycle's add. That deposit may then still be changing, by tenfold or more. What one reactant deposits otherwise is named at about that share, and etching is a net loss of the metal. Such rates assume an endless supply of gas. Self-limited growth needn't be saturated, since the cycle may clear the residues that stop a reactant by itself. A window is where growth is self-limited, the metal's share of the deposit is within 9 at.% of the film's, the precursor doesn't go on depositing with its residues, and no foreign solid is named. One is named only if it's favoured at the end of every dose (in unlimited growth, of the precursor's), among the elements and the incomplete set of compounds, nearly all binary, that were calculated. The face also has to hold over one atom a nm² of each of its foreign elements, even if only in whole ligands, so a solid may be favoured within a window too. Of several, the one that gains most for each of its atoms is named, though another may be more stable. Wherever growth passed those tests as self-limited, up to five cycles were also run with the precursor's dose 100 times as long, and likewise with that of any co-reactant with Al or Zn. The precursor's part of a deposit is its metal, and that co-reactant's is all the rest. Unless that part was then under 4.5 atoms a nm², or under 7.5 times the usual growth, whole runs followed with the dose 10 and 100 times as long, and one that swings gives its mean. A rise from one length to the next is steep if each usual dose's length adds over 0.15 atoms a nm², and over a quarter of the usual growth. Growth doesn't count as self-limited where that part passes 45 atoms a nm² (80 for the precursor on a metal, with a co-reactant of Si or B, or with one of Al or Zn where the precursor alone deposits under 0.15) with or after a steep rise, even if it then levels off. Where the hundredfold dose gave under 45, but over 13.5 and over 22.5 times the usual growth, a dose 1,000 times as long was run too, which counts only if its own rise is steep. All those runs start from the clean face, which a longer dose can poison sooner, so a rise can be missed. The amounts are given up to 400 °C, and not for the further runs. All four functionals put every checked deposition from a halide, a carbonyl or RuO4 too far uphill, by about half of its enthalpy's mean size, so a lack of growth, or etching, may be false even where they agree.", "doubt": "The precursor's carbon has no sink in the model's main runs, so any that stays shuts the face, and limits the growth by assumption. A lack of deposition by the precursor alone, or a window's upper end, is therefore no sign that it's stable. In the other limit, if its carbon can also become graphite with no barrier, which may be too easy, the precursor alone first goes on depositing at 350 °C in rev-vdW-DF2. Only bare C atoms and chains become graphite, so any other fragments can jam the face, and delay that by over 100 K. Each functional takes free Co(Me-amd)2 at its own lowest spin, with 1 unpaired electron in rev-vdW-DF2, but 3 in r²SCAN+rVV10. On the face they all began from rev-vdW-DF2's spin, so one that favours another may bind it too weakly, by up to several tenths of an eV.", "rev-vdW-DF2": {"outcomes": {"50 to 225 °C": "no growth of CoSi2, with solid C favoured", "250 to 550 °C": "self-limited growth, with solid C favoured", "575 to 650 °C": "no growth of CoSi2, with solid C favoured"}, "°C": [100, 150, 200, 250, 300, 350, 400], "Co in a cycle": [0.016, 0, 0, 0.49, 1.5, 1.3, 1.4], "Si in a cycle": [0.032, 0.0066, 0, 0.97, 3.1, 2.5, 2.7], "Co from the precursor alone, with no sink for its carbon": [0, 0, 0, 0, 0, 0.021, 0], "Co from the precursor alone, if its residues can form solids, and its carbon graphite, with no barrier": [0, 0, 0, 0, 0, 2.0, 3.4], "still_changing_in_the_last_cycle": "100 to 125 and 175 °C", "C left in broken ligands by its first dose": [22, 21, 23, 23, 23, 22, 10], "at_225_°C_where_the_cycles_give_no_growth": {"left_on_each_nm2": {"CHCN*": 5.4, "SiI*": 4.9, "Si*": 3.8, "C2H2*": 0.11}, "most_limiting_step": "CN* + H* → HCN*, in the dose and purge of SiH2I2. Its barrier on the bare face is 0.52 eV. Made ten times faster both ways, it raises the growth a few cycles later from 0.044 to 0.18, the most of 30 tried that pile up no residue. Over the last 20 of 200 more cycles the mean growth is 0.2 with that haste, and 0.044 without."}}, "r²SCAN+rVV10": {"outcomes": {"50 °C": "no growth of CoSi2, with solid Si3N4 favoured", "75 to 650 °C": "no growth of CoSi2, with solid C favoured"}, "°C": [100, 150, 200, 250, 300, 350, 400], "Co in a cycle": [0.0052, 0, 0, 0, 0, 0.0064, 0.071], "Si in a cycle": [0.01, 0, 0, 0, 0, 0.013, 0.14], "Co from the precursor alone, with no sink for its carbon": [0, 0.0098, 0, 0, 0, 0, 0], "Co from the precursor alone, if its residues can form solids, and its carbon graphite, with no barrier": [0, 0.0098, 0, 0, 0, 0, 0.0099], "still_changing_in_the_last_cycle": "50 to 75, 125 and 425 °C", "C left in broken ligands by its first dose": [26, 24, 21, 24, 22, 20, 17], "at_400_°C_where_the_cycles_give_no_growth": {"left_on_each_nm2": {"Si*": 14, "C2*": 4.1, "CHCN*": 1.3, "SiI*": 0.54}, "most_limiting_step": "SiI2* → SiI2(g), in the dose and purge of SiH2I2. Its barrier on the bare face is 2.99 eV. Made ten times faster both ways, it raises the growth a few cycles later from 0.071 to 0.26, the most of 34 tried that pile up no residue. Over the last 20 of 200 more cycles the mean growth is 0.35 with that haste, and 0.071 without."}}, "optB88-vdW": {"outcomes": {"50 to 200 °C": "no growth of CoSi2, with solid C favoured", "225 to 500 °C": "self-limited growth, with solid C favoured", "525 to 650 °C": "no growth of CoSi2, with solid C favoured"}, "°C": [100, 150, 200, 250, 300, 350, 400], "Co in a cycle": [0, 0.013, 0.11, 2.8, 2.2, 1.6, 2.2], "Si in a cycle": [0, 0.027, 0.23, 5.7, 4.4, 3.1, 4.4], "Co from the precursor alone, with no sink for its carbon": [0.0058, 0.022, 0, 0, 0, 0.015, 0], "Co from the precursor alone, if its residues can form solids, and its carbon graphite, with no barrier": [0.0058, 0.022, 0, 0, 0.0051, 3.0, 5.6], "still_changing_in_the_last_cycle": "100 and 150 °C", "C left in broken ligands by its first dose": [23, 22, 20, 22, 23, 18, 6.2], "at_200_°C_where_the_cycles_give_no_growth": {"left_on_each_nm2": {"SiI*": 5.3, "CHCN*": 4.9, "Si*": 2.8, "C2H2*": 0.41}, "most_limiting_step": "C2H2* → C2H2(g), in the dose and purge of Co(Me-amd)2. Its barrier on the bare face is 2.56 eV. Made ten times faster both ways, it raises the growth a few cycles later from 0.11 to 0.66, the most of 28 tried that pile up no residue. Over the last 20 of 200 more cycles the mean growth is 0.63 with that haste, and 0.11 without."}}, "RPBE": {"outcomes": {"50 to 650 °C": "no growth of CoSi2"}, "°C": [100, 150, 200, 250, 300, 350, 400], "Co in a cycle": [0, 0, 0, 0, 0, 0.0067, 0.0053], "Si in a cycle": [0, 0, 0, 0, 0.0065, 0.013, 0.011], "Co from the precursor alone, with no sink for its carbon": [0, 0, 0, 0, 0, 0, "etches all within reach"], "Co from the precursor alone, if its residues can form solids, and its carbon graphite, with no barrier": [0, 0, 0, 0, 0, 0, 0], "still_changing_in_the_last_cycle": "350 to 425 °C", "C left in broken ligands by its first dose": [0, 0, 0, 0, 0, 0, 0], "at_400_°C_where_the_cycles_give_no_growth": {"left_on_each_nm2": {"Si*": 15, "Co*": 1.8}, "most_limiting_step": "None was confirmed. Making SiH2I2* → SiHI2* + H* ten times faster both ways raises the growth a few cycles later from 0.0045 to 0.014, the most of 11 tried that pile up no residue, but that gain fades. Over the last 20 of 200 more cycles the mean growth is 0.0011 with that haste, and 0.00083 without. No other step was followed so long."}}, "rev-vdW-DF2, if every adsorbate crowds every other": {"50 °C": "no growth of CoSi2, with solid Si3N4 favoured", "75 to 225 °C": "no growth of CoSi2, with solid C favoured", "250 to 650 °C": "no growth of CoSi2"}, "rev-vdW-DF2, if a metal atom can join or leave the film with one halogen, as at a kink": {"50 to 225 °C": "no growth of CoSi2, with solid C favoured", "250 to 550 °C": "self-limited growth, with solid C favoured", "575 to 650 °C": "no growth of CoSi2, with solid C favoured"}}, "one_simulated_cycle": {"about": "Cycle 16 of rev-vdW-DF2's simulation at 325 °C, on each nm². Only the largest amounts are given.", "doses": [{"dose": "Co(Me-amd)2", "gases_given_off_less_taken_up": {"H2(g)": 7.2, "HCN(g)": 2.6, "Co(Me-amd)2(g)": -1.3, "C2H2(g)": 1.3, "CH3CHNCH3(g)": 0.27, "SiI2(g)": 0.0082}, "left_after_its_purge": {"Si*": 7.2, "C2*": 3.6, "SiI*": 3.2, "CHCN*": 2.4, "Co*": 1.7, "I*": 0.15}, "change_in_solids": {"CoSi2(s)": 0.048}}, {"dose": "SiH2I2", "gases_given_off_less_taken_up": {"SiH2I2(g)": -290, "H2(g)": 290, "SiI2(g)": 290, "I2(g)": 2.6, "HCN(g)": 2.4, "C2H2(g)": 1.1, "I(g)": 0.015}, "left_after_its_purge": {"Si*": 7.2, "C2*": 3.6, "SiI*": 3.3, "Co*": 0.42, "C2H2*": 0.077, "I*": 0.06}, "change_in_solids": {"CoSi2(s)": 1.3}}]}, "simulated_window_up_to_400_°C": {"rev-vdW-DF2": "none", "r²SCAN+rVV10": "none", "optB88-vdW": "none", "RPBE": "none", "agreement": "No functional has one.", "rev-vdW-DF2, if every adsorbate crowds every other": "none", "rev-vdW-DF2, if a metal atom can join or leave the film with one halogen, as at a kink": "none", "self-limited growth, without the window's other conditions": {"rev-vdW-DF2": "250 to 400 °C", "r²SCAN+rVV10": "none", "optB88-vdW": "225 to 400 °C", "RPBE": "none"}}}